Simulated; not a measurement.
{"subject": "Segregation of P in place of Si to the coincidence interface of Si-terminated CoSi2(111) with two sheets of graphene", "series": ["Guests in place of Si at the coincidence interface of Si-terminated CoSi2(111) with two sheets of graphene, in which the guest changes", "P in place of Si at the interfaces of CoSi2 (fluorite), in which the other material or the faces that meet changes"], "method": "Plane-wave PAW r²SCAN+rVV10, at a cutoff of 510 eV, with no spin–orbit coupling, zero-point energy or entropy. The periodic cell has 192 sites and one guest for every 1.10 nm² of the interface, 11.3 Å from its images. Its size is fixed, and its second interface, whose atoms are held, is 13.9 Å away across the CoSi2. The learned potential PET-MAD proposed forms at the interface from 48 starts. r²SCAN+rVV10 relaxed 5 of those forms, mostly the likeliest to be lowest. The perfect crystal, in a cell of 96 sites, was searched likewise. Throughout, the perfect crystal included, the guest replaces one Si atom. It may prefer another sort of site, which isn't compared here. A guest beside a vacancy wasn't tried, and a large one may lie lower there. Nor was it tried on the sites of the C or inside that, where it may lie lower. Relaxations ran to 0.015 eV/Å, looser than the program's default, on 4 k-points with a Gaussian smearing of 0.25 eV. Each energy is a single point on 27 k-points, at a smearing of 0.15 eV, with a search for lower electronic states, extrapolated to no smearing. In those the program solves a few k-points and interpolates to the rest, which isn't its default, and the search's trials take a coarser mesh. The other cells' meshes are about as dense. The other methods are such single points on r²SCAN+rVV10's lowest structures, scaled to their own volume of CoSi2: rev-vdW-DF2 (390 eV, lengths × 1.0081) and RPBE+D4 (390 eV, lengths × 0.994). Neighbours are an element's atoms up to 1.25 times as far as its nearest. A segregation energy is a form's energy less that of the guest's lowest form in the perfect crystal, so a negative one means that the interface binds it. Whether the guest would dissolve or precipitate isn't tested.", "known_errors": "In our tests on 6 cases at interfaces, twice the area moved the lowest segregation energy by 0.04 eV on average (8% of the mean size, and at most 0.11 eV), and the change in the work of separation by 0.07 eV on average (8% of the mean size, and at most 0.18 eV). Harder searches on other potentials found a form over 0.05 eV lower, in the bulk or at the interface, in none of 20 random cases, and on the faces in 4 of 20. None of those tests had a compound wire or SiO2. ", "lab_check": "Too few measurements could be compared to pass or fail our segregation energies at interfaces. Against the only one, a loosely measured enthalpy at Al's interface with Al₂O₃, r²SCAN bound the guest too weakly, by 57% of the measured size.", "clean_interface": {"method": "r²SCAN+rVV10", "surface_cells_of_wire_and_partner": [3, 7], "angle_between_their_shortest_lattice_vectors_deg": 10.9, "wire_strain_percent": 0, "partner_principal_strains_percent": [0.1, 0.1], "wire_thickness_A": 13.9, "partner_thickness_A": 6.7, "wire_atoms_in_a_full_layer": 27, "wire_atoms_added_at_the_interface": 0, "wires_outer_layers": [{"atoms": 27, "spacing_from_the_partners_first_layer_A": 4.1}], "pairs_across_the_interface": {"Co-C": {"shortest_A": 4.15}, "Si-C": {"shortest_A": 3.4}}, "a_layer_of_the_wire": "It has 3 planes, over which its values are means. The outermost plane is 3.41 Å from the partner's first layer.", "work_of_separation_J_m2": 0.4, "work_of_parting_one_layer_within_the_wire_J_m2": 3.67, "found_by": "learned potentials' searches over translations and the number of the wire's formula units, with the lowest forms relaxed in r²SCAN+rVV10. The orientation and termination were chosen, and the interface was kept sharp."}, "in_the_perfect_crystal": [{"form": "in place of Si", "r²SCAN+rVV10": {"site_without_the_guest": {"neighbours": "4 Co at a mean 2.30 Å and 6 Si at a mean 2.65 Å", "Voronoi_volume_A3": 13.4}, "guest_to_neighbours_A": {"Co": [2.23, 2.23, 2.23, 2.24], "Si": [2.68, 2.68, 2.69, 2.69, 2.7, 2.7]}, "guest_Voronoi_volume_A3": 13.3, "largest_move_of_the_host_A": 0.07, "guest_Bader_charge_e": -0.36}}], "at_the_interface": [{"form": "in place of Si, 1.7 Å from the plane", "such_places_per_nm2": 2.73, "r²SCAN+rVV10": {"site_without_the_guest": {"neighbours": "3 Co at a mean 2.26 Å and 3 Si at a mean 2.59 Å", "Voronoi_volume_A3": 19.1}, "guest_to_neighbours_A": {"Co": [2.21, 2.21, 2.21], "Si": [2.61, 2.61, 2.61]}, "guest_Voronoi_volume_A3": 18.7, "largest_move_of_the_host_A": 0.07, "guest_Bader_charge_e": -0.36, "segregation_energy_eV": -0.83}}, {"form": "in place of Si, 1.7 Å from the plane", "such_places_per_nm2": 2.73, "r²SCAN+rVV10": {"site_without_the_guest": {"neighbours": "3 Co at a mean 2.27 Å and 3 Si at a mean 2.59 Å", "Voronoi_volume_A3": 19.3}, "guest_to_neighbours_A": {"Co": [2.21, 2.21, 2.21], "Si": [2.61, 2.61, 2.61]}, "guest_Voronoi_volume_A3": 18.9, "largest_move_of_the_host_A": 0.07, "guest_Bader_charge_e": -0.36, "segregation_energy_eV": -0.82}}, {"form": "in place of Si, 1.7 Å from the plane (the roomiest site)", "such_places_per_nm2": 2.73, "r²SCAN+rVV10": {"site_without_the_guest": {"neighbours": "3 Co at a mean 2.26 Å and 3 Si at a mean 2.59 Å", "Voronoi_volume_A3": 19.4}, "guest_to_neighbours_A": {"Co": [2.21, 2.21, 2.21], "Si": [2.61, 2.61, 2.61]}, "guest_Voronoi_volume_A3": 19.1, "largest_move_of_the_host_A": 0.07, "guest_Bader_charge_e": -0.36, "segregation_energy_eV": -0.82}}, {"form": "in place of Si, 3.1 Å from the plane (the tightest site)", "such_places_per_nm2": 8.2, "r²SCAN+rVV10": {"site_without_the_guest": {"neighbours": "4 Co at a mean 2.30 Å and 6 Si at a mean 2.62 Å", "Voronoi_volume_A3": 13.1}, "guest_to_neighbours_A": {"Co": [2.22, 2.24, 2.24, 2.24], "Si": [2.64, 2.64, 2.64, 2.67, 2.67, 2.67]}, "guest_Voronoi_volume_A3": 13.0, "largest_move_of_the_host_A": 0.08, "guest_Bader_charge_e": -0.36, "segregation_energy_eV": -0.05}}, {"form": "in place of Si, 4.6 Å from the plane", "such_places_per_nm2": 8.2, "r²SCAN+rVV10": {"site_without_the_guest": {"neighbours": "4 Co at a mean 2.29 Å and 6 Si at a mean 2.65 Å", "Voronoi_volume_A3": 13.4}, "guest_to_neighbours_A": {"Co": [2.21, 2.23, 2.23, 2.23], "Si": [2.65, 2.65, 2.65, 2.72, 2.72, 2.72]}, "guest_Voronoi_volume_A3": 13.1, "largest_move_of_the_host_A": 0.15, "guest_Bader_charge_e": -0.34, "segregation_energy_eV": 0.0}}], "lowest_form": {"segregation_energy_eV": {"r²SCAN+rVV10": -0.83, "rev-vdW-DF2": -0.74, "RPBE+D4": -0.81}, "agreement": "The methods agree on the sign. In r²SCAN+rVV10, rev-vdW-DF2 and RPBE+D4 the interface binds the guest. They span 0.09 eV, or 11% of the largest."}, "cohesion": {"method": "The cell is parted between its two materials by 13 Å of vacuum, with a dipole correction, and relaxed. The change in the work of separation is the guest's energy on the faces less that in its lowest form at the interface (Rice and Wang's measure), so a positive one strengthens it and a negative one embrittles it. This is ideal brittle parting, with no plasticity, and it matters only as far as the guest gathers there. r²SCAN+rVV10 relaxed 3 of the potential's forms on the faces. The two materials stay joined at the cell's second interface.", "lab_check": "This sort missed its lab check, of the sign of a guest's effect on adhesion. With the guest in the lowest form that counted on either face, r²SCAN (in some cases r²SCAN+rVV10) had the right sign in 12 of 13 cases where it lowers a measured adhesion, and in 6 of 11 where it raises one (3 of 11 before we found values on oxides' faces unsound, and stopped counting them). With the guest kept on the wire's face those were 9 of 13 and 9 of 11. Most of the measurements are loose, and a bare face can be far more reactive than a real one.", "with_the_guest_on_the_face_of_the_wire": {"form": "in place of Si, in the outermost plane of the face of CoSi2", "r²SCAN+rVV10": {"site_without_the_guest": {"neighbours": "3 Co at a mean 2.27 Å and 3 Si at a mean 2.60 Å"}, "guest_to_neighbours_A": {"Co": [2.21, 2.21, 2.21], "Si": [2.61, 2.61, 2.61]}, "largest_move_of_the_host_A": 0.07, "guest_Bader_charge_e": -0.35, "change_in_work_function_eV": 0.02, "segregation_energy_eV": -0.81}, "change_in_work_of_separation_eV_per_guest": {"r²SCAN+rVV10": 0.02, "rev-vdW-DF2": 0.01, "RPBE+D4": 0.02}, "at_this_coverage": {"r²SCAN+rVV10": {"J_m2": 0.0, "percent_of_the_clean_work": 0.7}}, "agreement": "In r²SCAN+rVV10, rev-vdW-DF2 and RPBE+D4 the value is within 0.05 eV of zero."}, "with_the_guest_on_the_face_of_the_other_material": "No form there counted, so there's no value, though that parting may be the easier one."}, "structure": {"about": "The lowest form at the interface, relaxed in r²SCAN+rVV10, in Å, from the guest outwards. The interface is normal to z.", "cell": [[5.63, 9.751, 0.0], [-11.259, 0.0, 0.0], [0.0, 0.0, 20.642]], "atoms": "P 0.00 0.00 0.00; Co -1.83 1.06 -0.64; Co 0.00 -2.12 -0.64; Co 1.83 1.06 -0.64; Si -1.89 -1.09 -1.43; Si 1.89 -1.09 -1.43; Si 0.00 2.18 -1.43; Si 0.00 -2.17 -2.94; Si -1.88 1.09 -2.94; Si 1.88 1.09 -2.94; C 1.30 0.46 3.39; C 1.03 -0.94 3.39; C 0.23 1.39 3.39; C -0.31 -1.40 3.39; C -1.11 0.92 3.39; C -1.38 -0.47 3.39; Si -1.87 -3.26 -0.01; Si -3.76 0.01 -0.01; Si -1.88 3.25 -0.01; Si 3.76 0.01 -0.01; Si 1.89 3.25 -0.01; Si 1.87 -3.26 -0.01; Co -1.87 -1.08 -3.71; Co 1.87 -1.08 -3.71; Co 0.00 2.17 -3.71; Co -3.75 -2.16 -0.66; Co 0.00 4.33 -0.66; Co 3.75 -2.16 -0.66; C 2.64 0.92 3.40; C 2.11 -1.86 3.39; C 0.50 2.78 3.39; C -0.57 -2.79 3.40; C -2.18 1.85 3.40; C -2.72 -0.94 3.39; Si 0.00 0.00 -4.46; Si 0.00 -4.31 -1.41; Si -3.73 2.16 -1.41; Si 3.73 2.16 -1.41; C 2.91 2.31 3.39; C 3.71 -0.01 3.40; C 1.84 3.24 3.39; C 3.45 -1.40 3.40; C 1.84 -3.26 3.39; C 0.50 -3.72 3.39; C -0.57 3.71 3.40; C -1.92 3.24 3.40; C -1.92 -3.26 3.40; C -3.52 1.39 3.39; C -3.79 -0.01 3.39; C -2.99 -2.33 3.40; Si -3.75 -2.17 -2.94; Si 3.76 -2.16 -2.94; Si 0.00 4.34 -2.94; Co 0.00 -4.33 -3.71; Co -3.75 2.17 -3.71; Co 3.75 2.17 -3.71; Co 5.63 1.09 -0.66; Co 3.76 4.33 -0.66; Si -1.88 -3.25 -4.45; Si -3.75 0.00 -4.45; Si 1.88 -3.25 -4.45; Si 3.75 0.00 -4.45; Si -1.87 3.25 -4.45; Si 1.88 3.25 -4.45; Si -5.63 -1.08 -1.41; Si -3.75 -4.33 -1.41; C 4.25 2.78 3.40; C 5.06 0.46 3.40; C 2.11 4.64 3.39; C 2.91 -4.19 3.39; C -2.99 4.17 3.40; C -2.18 -4.65 3.40; C -4.33 -2.79 3.40; C -5.13 -0.47 3.39; Si -1.86 -1.07 -6.02; Si 1.89 -1.07 -6.02; Si 0.01 2.18 -6.02; Si 5.63 1.09 -2.94; Si 3.76 4.34 -2.94; Si -5.63 -3.25 -0.01; Si 5.63 3.25 -0.02; C 5.32 1.85 3.40; C -5.40 -1.86 3.40; Co 0.01 0.01 -6.76; C 0.01 0.02 6.77; Co -3.75 -4.33 -3.72; Co -5.63 -1.08 -3.72; C -1.33 -0.45 6.77; C 1.09 -0.91 6.77; C 0.28 1.41 6.77; C 4.52 4.17 3.40; C -4.60 -4.19 3.40; C -1.59 -1.84 6.76; C 0.82 -2.31 6.77; C -2.40 0.48 6.77; C 2.43 -0.45 6.76; C -0.79 2.34 6.76; C 1.62 1.87 6.77; C -0.52 -2.77 6.76; C -2.13 1.87 6.76; C 2.70 0.95 6.76; Si 0.01 -4.32 -6.02; Si -3.74 2.18 -6.02; Si 3.77 2.18 -6.02; Co -1.86 -3.24 -6.75; Co -3.74 0.02 -6.75; Co 1.89 -3.23 -6.75; C -2.93 -2.30 6.76; Co -1.86 3.26 -6.75; Co 3.77 0.02 -6.75; C -3.74 0.02 6.77; Co 1.89 3.26 -6.75; C 1.89 -3.23 6.77; C 3.50 -1.38 6.76; C -0.52 3.73 6.76; C 1.89 3.27 6.77; C 6.66 2.31 3.40; Si 0.01 -2.15 -7.53; Si -1.86 1.10 -7.53; Si 1.89 1.10 -7.53; Si 5.63 3.25 -4.45; Si -5.63 -3.25 -4.46; C -6.74 -2.33 3.40; C -0.79 -4.16 6.76; C -4.01 -1.38 6.77; C -3.20 2.80 6.76; C 3.23 -2.77 6.77; C 4.03 1.41 6.76; C 0.82 4.20 6.77; C 5.86 4.64 3.40; C -5.94 -4.65 3.40; Si -3.74 -4.32 -6.02; Si -5.62 -1.07 -6.02; C -3.20 -3.70 6.76; C 1.62 -4.63 6.77; C -4.81 0.95 6.77; C 4.84 -0.91 6.76; C -1.59 4.66 6.76; C 3.23 3.73 6.77; C -2.13 -4.63 6.76; C -2.93 4.20 6.76; C 5.11 0.48 6.76; C 4.30 2.80 6.77; C 6.93 3.71 3.40; C -7.01 -3.72 3.40; Si -3.74 -2.15 -7.53; Si 3.77 -2.15 -7.53; Co 7.50 4.33 -0.66; Si 0.01 4.35 -7.53; Si -7.50 -4.33 -1.41; C -5.35 -1.84 6.77; Si 0.01 0.02 -9.05; C -4.54 -4.16 6.77; Si 7.51 4.34 -2.94; Co -5.62 -3.24 -6.76; C -5.62 -3.23 6.77; Co 5.64 3.27 -6.75; C 5.64 3.27 6.77; Co -7.50 -4.33 -3.71; Si 5.64 1.10 -7.53; Si 3.77 4.35 -7.53; Si -1.86 -3.23 -9.05; Si -3.74 0.02 -9.05; Si 1.89 -3.23 -9.05; Si -1.86 3.27 -9.05; Si 3.77 0.02 -9.05; Si 1.89 3.27 -9.05; C 6.72 2.34 6.77; Co 0.01 -2.15 -9.81; Co -1.86 1.10 -9.81; Co 1.89 1.10 -9.81; C 5.91 4.66 6.77; C -6.96 -3.70 6.77; Si -1.86 -1.07 10.17; Si 1.89 -1.06 10.17; Si 0.01 2.18 10.17; Si -7.49 -4.32 -6.02; Co -3.74 -2.15 -9.81; Co 3.77 -2.15 -9.81; Co 0.01 4.35 -9.81; Si 0.01 -4.32 10.17; Si -3.74 2.19 10.17; Si 3.77 2.18 10.17; Si -5.62 -3.23 -9.05; Si 5.64 3.27 -9.05; Co 5.64 1.10 -9.81; Co 3.77 4.35 -9.81; Si 7.52 4.35 -7.53; Si -3.74 -4.31 10.17; Si -5.62 -1.07 10.17; Co 7.52 4.35 -9.81; Si -7.49 -4.32 10.17"}, "run_times": ["r²SCAN+rVV10 stresses of the perfect crystal, for its lattice, in the DFT code (3 atoms): 8 s on 16 vCPUs (AMD EPYC).", "relaxations with the learned potential PET-MAD, which propose the guest's sites, 3 runs (96 to 192 atoms): 54 to 185 s each on 16 vCPUs (AMD EPYC, Intel Xeon).", "r²SCAN+rVV10 relaxation, 14 runs (96 to 192 atoms): 69 to 3,690 s each on 8 vCPUs (AMD EPYC, Intel Xeon).", "r²SCAN+rVV10 single point, with a search for lower electronic states, in the DFT code, 2 runs (96 atoms): 414 to 682 s each on 8 vCPUs (AMD EPYC, Intel Xeon).", "rev-vdW-DF2 stresses of the perfect crystal, for its lattice, in the DFT code (3 atoms): 11 s on 16 vCPUs (AMD EPYC).", "rev-vdW-DF2 single point, with a search for lower electronic states, in the DFT code, 2 runs (96 atoms): 257 to 304 s each on 8 vCPUs (AMD EPYC, Intel Xeon).", "RPBE+D4 stresses of the perfect crystal, for its lattice, in the DFT code (3 atoms): 8 s on 16 vCPUs (AMD EPYC).", "RPBE+D4 single point, with a search for lower electronic states, in the DFT code, 2 runs (96 atoms): 156 to 206 s each on 8 vCPUs (AMD EPYC).", "r²SCAN+rVV10 single point, with a search for lower electronic states, in the DFT code, 6 runs (192 atoms): 596 to 1,399 s each on 16 vCPUs (AMD EPYC, Intel Xeon).", "rev-vdW-DF2 single point, with a search for lower electronic states, in the DFT code, 2 runs (192 atoms): 22 to 26 s each on one H100.", "rev-vdW-DF2 single point, with a search for lower electronic states, in the DFT code, 2 runs (192 atoms): 21 to 27 s each on one H200.", "RPBE+D4 single point, with a search for lower electronic states, in the DFT code, 2 runs (192 atoms): 21 to 30 s each on one H100.", "RPBE+D4 single point, with a search for lower electronic states, in the DFT code, 2 runs (192 atoms): 22 to 26 s each on one H200.", "r²SCAN+rVV10 single point, with a search for lower electronic states, in the DFT code (192 atoms): 79 s on one H200.", "r²SCAN+rVV10 single point, with a search for lower electronic states, in the DFT code (192 atoms): 62 s on one H100."]}